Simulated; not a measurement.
{"formula": "LuNi2B2C", "space_group": "I4/mmm", "property": "the thermal expansion, the Grüneisen parameter, and the volume and bulk modulus when warm", "method": {"name": "quasi-harmonic phonons, starting from the crystal as relaxed in r²SCAN", "program": "The DFT code; the learned potential PET-MAD; the learned potential PET-OMat", "settings": {"functional": "r2SCAN", "axes": false}, "run_in": "r²SCAN", "by_quantity": ["bulk modulus: r²SCAN, Reuss's bound at 300 K", "Grüneisen parameter: r²SCAN, quasi-harmonic to first order, at 300 K", "heat capacity: r²SCAN, quasi-harmonic to first order, at constant pressure, with the electrons' part, if any, at 300 K", "linear thermal expansion: r²SCAN, quasi-harmonic to first order, at 300 K; a mean over directions", "mean linear thermal expansion: r²SCAN, quasi-harmonic to first order; a mean over directions"], "in_general": "Phonons at a few wavevectors are calculated with the crystal pulled and pushed, after relaxing it in the chosen functional. Grüneisen's relation gives the expansion, at the volume of 0 K. Further anharmonicity and magnetic disorder are left out. For 50 simple crystals at 300 K, PBEsol and r²SCAN were typically 5–10% off measurement, and one time in ten a quarter off (Adachi, 2009; Corruccini and Gniewek, 1961; others). The DFT code gives the forces and stresses. Our own scripts take the compliance and the phonons by finite differences, and sum over the modes. Learned potentials, on structures that they relaxed, usually guide the choice of wavevectors and swelling.", "caveats": ["Learned potentials only chose its wavevectors and screened its stability.", "This first-order formula was chosen here over the full quasi-harmonic one because it matched measured expansions better, and this crystal may have been among those compared."]}, "notes": ["In DFT the crystal is stable at the wavevectors that were calculated, near the volume that zero-point motion gives it, and hasn't been tested elsewhere. The electrons are smeared by 0.25 eV, which can hide an instability that comes from states near the Fermi level. The crystal is stable throughout the zone in the learned potentials PET-MAD and PET-OMat, on structures that the potentials relaxed and DFT didn't. Left out are defects, melting and other changes of phase, and any anharmonicity beyond the modes' shift with strain."], "values": {"mean_linear_thermal_expansion_at_300_K_by_r²SCAN_in_10⁻⁶/K": 7.5, "mean_linear_thermal_expansion_from_300_to_1000_K_by_r²SCAN_in_10⁻⁶/K": 9.0, "mean_Grüneisen_parameter_at_300_K_by_r²SCAN": 1.47, "thermal_pressure_coefficient_at_300_K_by_r²SCAN_in_MPa/K": 4.48, "Reuss_bulk_modulus_at_300_K_by_r²SCAN_in_GPa": "195.1 (and 203.1 at 0 K without vibrations)", "heat_capacity_at_constant_pressure_at_300_K_by_r²SCAN_in_J/(K·mol_of_atoms)": 19.4, "volume_at_300_K_with_vibrations_by_r²SCAN_in_Å³_per_atom": "10.52 (and 10.40 without them)", "mean_linear_thermal_expansion_at_300_K_in_the_full_quasi-harmonic_approximation_by_r²SCAN_in_10⁻⁶/K": 7.8, "share_of_the_positive_part_of_the_expansion_at_300_K_that_modes_with_a_negative_Grüneisen_parameter_cancel_by_r²SCAN_in_%": 0}, "structure": {"cell": {"a": 3.439, "c": 10.551}, "sites": [["Lu", "2a", 0, 0, 0], ["Ni", "4d", 0, 0.5, 0.25], ["B", "4e", 0, 0, 0.359], ["C", "2b", 0, 0, 0.5]], "relaxed_in": "r²SCAN", "starting_structure": "a calculated one from the Materials Project"}, "notes_on_the_results": {"notes": ["Thermal expansion, quasi-harmonic to first order, in the DFT code with r²SCAN. The phonons are frozen waves at 3 special wavevectors, in supercells of up to 12 atoms, with the crystal pulled and pushed by up to 0.8%. The wavevectors were chosen by the learned potentials PET-MAD and PET-OMat, which give 9.6 and 9.0 × 10⁻⁶/K for the mean coefficient, on structures that the potentials relaxed and DFT didn't. In our tests such a set typically missed a denser one's mean coefficient by 1%, and one time in ten by 4%.", "At 300 K the mean linear coefficient is 7.5 × 10⁻⁶/K. The mean coefficient is 3.3 at 100 K, 6.1 at 200 K, 8.3 at 400 K, 8.7 at 500 K, 9.2 at 700 K, 9.6 at 1000 K and 9.7 at 1300 K, and averages 9.0 from 300 to 1000 K. The modes and the stiffness are kept as at 0 K, so a real crystal's coefficient usually rises further when hot.", "At 300 K the coefficient is the mean Grüneisen parameter, 1.47, times the heat capacity, 3.04 J/(K cm³), over three times the bulk modulus, 198.0 GPa by Reuss's bound, all at the volume that zero-point motion gives at 0 K. The first two multiply to the thermal pressure coefficient, by which the pressure rises at fixed volume: 4.48 MPa/K. The full quasi-harmonic approximation, which lets the crystal soften as it swells and here, as a simplification, takes each frequency as a straight line in the strain, gives 7.8 × 10⁻⁶/K, which is no surer.", "The lowest third of the modes, at 130 cm⁻¹ on average and with 49% of their kinetic energy on Lu, have a Grüneisen parameter of 1.40, and add 3.0 × 10⁻⁶/K to the mean coefficient. For the middle third (332 cm⁻¹, 52% on Ni) those are 1.69 and 3.0, and for the highest (672 cm⁻¹, 64% on B) 1.30 and 1.4. In our test, a finer set of wavevectors typically moved such a parameter by under 0.1, but by up to 0.4, and a frequency by up to 6%. The electrons add 0.1 × 10⁻⁶/K to the mean coefficient. No mode at these wavevectors has a negative Grüneisen parameter.", "Zero-point motion changes the static crystal's volume by +0.73%, and warming to 300 K by a further +0.40%, which makes 10.52 Å³ per atom. That takes the bulk modulus from the static crystal's 203.1 GPa to 195.1. The heat capacity at 300 K is 19.2 J/(K·mol of atoms) at constant volume, and 19.4 at constant pressure. Of each, 0.3 is the electrons'.", "The calculated modes' frequencies follow, in cm⁻¹ at the volume of 0 K, with each one's Grüneisen parameter under an even pressure in brackets. At the zone-boundary point q = (0, 0, 1), which stands for 25.0% of the zone: 65 (3.00), 2 × 74 (1.20), 2 × 76 (0.21), 203 (1.37), 213 (1.35), 2 × 291 (1.47), 350 (1.00), 2 × 416 (1.90), 2 × 434 (2.12), 2 × 499 (1.05), 856 (1.03), 1299 (1.02). At q = (1/2, 0, 1/2), which stands for 50.0% of the zone: 75 (2.37), 107 (2.37), 116 (0.14), 150 (1.67), 204 (0.93), 221 (1.44), 230 (1.30), 240 (1.66), 255 (1.89), 379 (1.74), 427 (2.12), 446 (1.91), 452 (1.78), 460 (1.70), 480 (0.83), 525 (0.77), 829 (1.13), 1284 (1.01). At q = (1/2, 1/2, 0), which stands for 25.0% of the zone: 64 (2.78), 128 (0.88), 132 (0.93), 160 (2.07), 163 (2.00), 182 (0.94), 206 (0.42), 229 (1.22), 313 (1.89), 427 (1.91), 428 (1.76), 432 (2.13), 457 (1.55), 472 (1.76), 491 (0.92), 505 (0.63), 831 (1.12), 1279 (1.01). Here q is in the reciprocal axes of the conventional cell."], "on_the_method": {"caveats": ["The wavevectors were chosen by the learned potentials PET-MAD and PET-OMat, which give 9.6 and 9.0 × 10⁻⁶/K for the mean coefficient, on structures that the potentials relaxed and DFT didn't. In our tests such a set typically missed a denser one's mean coefficient by 1%, and one time in ten by 4%.", "For the middle third (332 cm⁻¹, 52% on Ni) those are 1.69 and 3.0, and for the highest (672 cm⁻¹, 64% on B) 1.30 and 1.4. In our test, a finer set of wavevectors typically moved such a parameter by under 0.1, but by up to 0.4, and a frequency by up to 6%."]}}, "run_times": {"this_calculation": ["The learned potential PET-MAD, relaxation, and quasi-harmonic phonons in supercells (6-atom unit cell): 45 s on 4 vCPUs (Intel Xeon).", "The learned potential PET-OMat, relaxation, and quasi-harmonic phonons in supercells (6-atom unit cell): 33 s on 4 vCPUs (Intel Xeon).", "r²SCAN single point, 16 runs: from 12 s (6 atoms, 1,600 k-points) to 84 s (12 atoms, 196 k-points) on 4 vCPUs (AMD EPYC), summing to 10 min.", "r²SCAN single point, 20 runs (12 atoms, 240 k-points): 16 to 32 s each on 16 vCPUs (AMD EPYC), summing to 7.7 min.", "Together these used 2.8 vCPU-hours."]}}